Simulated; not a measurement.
{"formula": "C12H15NO5S", "space_group": "P2_1", "property": "electric field gradients and quadrupole couplings", "method": {"name": "r²SCAN+rVV10", "program": "dft", "known_error": "In our tests on 74 crystals, 83 quadrupole couplings of various elements lay typically 10% from the measured ones, and within 25% four times in five, though small ones can be far off."}, "notes": ["The gradients are for atoms at rest. Vzz is the tensor's principal value of largest size. A coupling is the size of eQVzz/h, for the isotope's tabulated quadrupole moment Q (Stone, IAEA, INDC(NDS)-0833, 2021). A site's number counts its element's sites in the structure's order.", "Our tests had no ²H, and no ¹⁴N in a molecule. Where water or a CH₃, NH₃ or NH₄ group turns, a measured coupling is an average, and can be far smaller.", "The remaining notes are on the crystal's structure and ground state.", "In a crystal of molecules, the gap in r²SCAN+rVV10 was typically 35 to 45% narrower than by G₀W₀ in our tests."], "values": {"sites": {"C1": {"Vzz_1e21_V_per_m2": 2.85, "asymmetry": 0.36}, "C2": {"Vzz_1e21_V_per_m2": -2.62, "asymmetry": 0.74}, "C3": {"Vzz_1e21_V_per_m2": 2.81, "asymmetry": 0.53}, "C4": {"Vzz_1e21_V_per_m2": -0.87, "asymmetry": 0.56}, "C5": {"Vzz_1e21_V_per_m2": 2.73, "asymmetry": 0.17}, "C6": {"Vzz_1e21_V_per_m2": 2.9, "asymmetry": 0.13}, "C7": {"Vzz_1e21_V_per_m2": 4.24, "asymmetry": 0.15}, "C8": {"Vzz_1e21_V_per_m2": 3.01, "asymmetry": 0.11}, "C9": {"Vzz_1e21_V_per_m2": 3.09, "asymmetry": 0.12}, "C10": {"Vzz_1e21_V_per_m2": 5.53, "asymmetry": 0.24}, "C11": {"Vzz_1e21_V_per_m2": 2.92, "asymmetry": 0.14}, "C12": {"Vzz_1e21_V_per_m2": 2.46, "asymmetry": 0.1}, "H1": {"Vzz_1e21_V_per_m2": 2.51, "asymmetry": 0.03, "isotope": "2H", "quadrupole_coupling_size_MHz": 0.173, "highest_NQR_line_MHz": 0.131}, "H2": {"Vzz_1e21_V_per_m2": 2.82, "asymmetry": 0.07, "isotope": "2H", "quadrupole_coupling_size_MHz": 0.195, "highest_NQR_line_MHz": 0.15}, "H3": {"Vzz_1e21_V_per_m2": 2.84, "asymmetry": 0.07, "isotope": "2H", "quadrupole_coupling_size_MHz": 0.197, "highest_NQR_line_MHz": 0.151}, "H4": {"Vzz_1e21_V_per_m2": 3.48, "asymmetry": 0.17, "isotope": "2H", "quadrupole_coupling_size_MHz": 0.24, "highest_NQR_line_MHz": 0.191}, "H5": {"Vzz_1e21_V_per_m2": 2.67, "asymmetry": 0.03, "isotope": "2H", "quadrupole_coupling_size_MHz": 0.185, "highest_NQR_line_MHz": 0.14}, "H6": {"Vzz_1e21_V_per_m2": 2.66, "asymmetry": 0.02, "isotope": "2H", "quadrupole_coupling_size_MHz": 0.184, "highest_NQR_line_MHz": 0.139}, "H7": {"Vzz_1e21_V_per_m2": 2.63, "asymmetry": 0.12, "isotope": "2H", "quadrupole_coupling_size_MHz": 0.182, "highest_NQR_line_MHz": 0.142}, "H8": {"Vzz_1e21_V_per_m2": 2.69, "asymmetry": 0.05, "isotope": "2H", "quadrupole_coupling_size_MHz": 0.186, "highest_NQR_line_MHz": 0.142}, "H9": {"Vzz_1e21_V_per_m2": 2.89, "asymmetry": 0.05, "isotope": "2H", "quadrupole_coupling_size_MHz": 0.2, "highest_NQR_line_MHz": 0.153}, "H10": {"Vzz_1e21_V_per_m2": 2.63, "asymmetry": 0.09, "isotope": "2H", "quadrupole_coupling_size_MHz": 0.182, "highest_NQR_line_MHz": 0.14}, "H11": {"Vzz_1e21_V_per_m2": 2.9, "asymmetry": 0.06, "isotope": "2H", "quadrupole_coupling_size_MHz": 0.2, "highest_NQR_line_MHz": 0.153}, "H12": {"Vzz_1e21_V_per_m2": 2.63, "asymmetry": 0.04, "isotope": "2H", "quadrupole_coupling_size_MHz": 0.181, "highest_NQR_line_MHz": 0.138}, "H13": {"Vzz_1e21_V_per_m2": 2.75, "asymmetry": 0.05, "isotope": "2H", "quadrupole_coupling_size_MHz": 0.19, "highest_NQR_line_MHz": 0.145}, "H14": {"Vzz_1e21_V_per_m2": 2.82, "asymmetry": 0.04, "isotope": "2H", "quadrupole_coupling_size_MHz": 0.195, "highest_NQR_line_MHz": 0.148}, "H15": {"Vzz_1e21_V_per_m2": 2.87, "asymmetry": 0.06, "isotope": "2H", "quadrupole_coupling_size_MHz": 0.198, "highest_NQR_line_MHz": 0.152}, "O1": {"Vzz_1e21_V_per_m2": -12.4, "asymmetry": 0.63, "isotope": "17O", "quadrupole_coupling_size_MHz": 7.67, "highest_NQR_line_MHz": 2.16}, "O2": {"Vzz_1e21_V_per_m2": 16.1, "asymmetry": 0.72, "isotope": "17O", "quadrupole_coupling_size_MHz": 9.94, "highest_NQR_line_MHz": 2.75}, "O3": {"Vzz_1e21_V_per_m2": 11.7, "asymmetry": 0.14, "isotope": "17O", "quadrupole_coupling_size_MHz": 7.23, "highest_NQR_line_MHz": 2.16}, "O4": {"Vzz_1e21_V_per_m2": 11.8, "asymmetry": 0.08, "isotope": "17O", "quadrupole_coupling_size_MHz": 7.28, "highest_NQR_line_MHz": 2.18}, "O5": {"Vzz_1e21_V_per_m2": 16.8, "asymmetry": 0.8, "isotope": "17O", "quadrupole_coupling_size_MHz": 10.4, "highest_NQR_line_MHz": 2.85}, "N": {"Vzz_1e21_V_per_m2": -9.12, "asymmetry": 0.16, "Vzz_axis": "at 82° to the line to its nearest atom, an H", "isotope": "14N", "quadrupole_coupling_size_MHz": 4.51, "highest_NQR_line_MHz": 3.56}, "S": {"Vzz_1e21_V_per_m2": 7.56, "asymmetry": 0.22, "isotope": "33S", "quadrupole_coupling_size_MHz": 12.7, "highest_NQR_line_MHz": 6.39}}}, "structure": {"cell": {"a": 8.665, "b": 5.829, "c": 12.442, "beta": 101.76}, "sites": [["C", "2a", 0.055, 0, 0.3795], ["C", "2a", 0.0627, 0.9582, 0.8982], ["C", "2a", 0.0833, 0.6087, 0.8107], ["C", "2a", 0.1007, 0.5585, 0.6932], ["C", "2a", 0.1215, 0.7828, 0.3754], ["C", "2a", 0.1377, 0.163, 0.4508], ["C", "2a", 0.241, 0.6736, 0.8877], ["C", "2a", 0.2665, 0.7296, 0.4417], ["C", "2a", 0.2825, 0.11, 0.5176], ["C", "2a", 0.2911, 0.4963, 0.9759], ["C", "2a", 0.3472, 0.8925, 0.5137], ["C", "2a", 0.3493, 0.873, 0.1791], ["H", "2a", 0.0318, 0.4594, 0.8436], ["H", "2a", 0.0582, 0.6539, 0.3204], ["H", "2a", 0.0862, 0.3313, 0.4554], ["H", "2a", 0.1281, 0.3206, 0.2051], ["H", "2a", 0.1531, 0.7081, 0.6612], ["H", "2a", 0.1827, 0.4144, 0.6966], ["H", "2a", 0.2011, 0.4753, 0.0245], ["H", "2a", 0.2245, 0.849, 0.1441], ["H", "2a", 0.3162, 0.5601, 0.4373], ["H", "2a", 0.3133, 0.3319, 0.9401], ["H", "2a", 0.3439, 0.2371, 0.5741], ["H", "2a", 0.3336, 0.7051, 0.8414], ["H", "2a", 0.3676, 0.919, 0.2657], ["H", "2a", 0.401, 0.9998, 0.1328], ["H", "2a", 0.4583, 0.8489, 0.5674], ["O", "2a", 0.01, 0.1324, 0.9314], ["O", "2a", 0.2124, 0.8884, 0.9377], ["O", "2a", 0.3603, 0.43, 0.2146], ["O", "2a", 0.3891, 0.1364, 0.7815], ["O", "2a", 0.4395, 0.5688, 0.046], ["N", "2a", 0.0095, 0.3127, 0.1804], ["S", "2a", 0.4461, 0.6098, 0.1728]], "relaxed_in": "r²SCAN+rVV10", "starting_structure": "a measured one from the Crystallography Open Database"}, "ground_state": {"method": "r²SCAN+rVV10", "program": "dft", "energy_above_hull_meV_per_atom": 196, "magnetic_order": "none"}, "notes_on_the_results": {"notes": ["By Löwdin's projections, N's p orbital along the axis of Vzz holds 1.66 electrons, and the two across it 1.23 each on average. These counts move charge from anions to cations, so they compare only between sites with like neighbours, and to about 0.03 electron. In our tests such counts followed large changes of a gradient, but not always those of about 10%."]}, "run_times": {"this_property": ["r²SCAN+rVV10 single point with electric field gradients (68 atoms, 72 k-points): 23 s on 16 vCPUs (AMD EPYC).", "r²SCAN+rVV10 single point (68 atoms, 72 k-points): 50 s on 16 vCPUs (AMD EPYC).", "Together these used 19 vCPU-minutes."]}}